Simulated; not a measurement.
{"formula": "CsAgPdF6", "space_group": "P312", "property": "effective masses", "method": {"name": "r²SCAN without spin–orbit coupling or phonons, as the bare bands' conductivity masses, averaged over each edge's carriers at 300 K", "program": "The DFT code and BoltzTraP2 26.3.1"}, "notes": ["A carrier's mass is the harmonic mean over directions.", "The distance to the next band is the least at one k-point, among the states within 0.1 eV of the edge.", "Spin–orbit coupling splits a degenerate valence top, and can make the holes' density-of-states mass lighter.", "Values are capped at 50 mₑ. A heavier mass is only rough, and the interpolation's noise can make it far too light.", "Coordinates of k are in the reciprocal axes of the conventional cell.", "The remaining notes are on the crystal's structure and ground state.", "r²SCAN puts Cu's and Ag's filled d levels too high, so such a compound's gap is typically 1 to 2 eV too narrow, and can close."], "caution": "Some of these results are doubtful; see the notes after them.", "values": {"electron_mass_mₑ": 9.5, "electron_masses_by_direction_mₑ": {"in the ab plane": 7.6, "along c": 18}, "electron_density_of_states_mass_mₑ": 10, "effective_density_of_conduction_states_at_300_K_per_cm3": 8.1e+20, "conduction_bottom_at": "near k = (0.66, −0.33, 0.03)", "distance_to_the_next_conduction_band_eV": 0.04, "hole_mass_mₑ": "over 50", "hole_masses_by_direction_mₑ": {"in the ab plane": "over 50", "along c": "over 50"}, "hole_density_of_states_mass_mₑ": 45, "effective_density_of_valence_states_at_300_K_per_cm3": 7.7e+21, "valence_top_at": "Γ", "distance_to_the_next_valence_band_eV": 0.0}, "structure": {"cell": {"a": 5.978, "c": 6.052}, "sites": [["Cs", "1a", 0, 0, 0], ["Ag", "1d", "1/3", "2/3", 0.5], ["Pd", "1f", "2/3", "1/3", 0.5], ["F", "6l", 0.4051, 0.0618, 0.678]], "relaxed_in": "r²SCAN", "starting_structure": "a calculated one from the Alexandria database"}, "ground_state": {"method": "r²SCAN", "program": "dft", "energy_above_hull_meV_per_atom": 39, "magnetic_order": "none"}, "notes_on_the_results": {"notes": ["Holes, whose edge lies at Γ: 100 mₑ in the ab plane and 270 along c, with a harmonic mean of 130. Their density-of-states mass, with all bands and valleys, is 45.4 mₑ. Two bands meet at the edge, to within 5 meV.", "The gap of these bands, 1.59 eV, is well under HSE06's with spin–orbit coupling, 2.89, so their edges may be other states than the real ones, or have other shapes."], "on_the_method": {"known_error": "We have no test on bands as narrow as its electrons' and holes', whose masses depend strongly on the functional, and whose real carriers often hop as small polarons."}}, "run_times": {"this_property": ["r²SCAN single point with band energies, 3 runs (9 atoms, 4×4×4 k-mesh): from 8 s (bands at 2 k-points) to 22 s (bands at 108 k-points) on 4 vCPUs (Intel Xeon), summing to 48 s.", "r²SCAN single point with band energies, 2 runs (9 atoms, 4×4×4 k-mesh, bands at 320 k-points): 18 to 21 s each on 16 vCPUs (Intel Xeon).", "BoltzTraP2, band interpolation and Boltzmann transport (9 atoms, 4 bands, 112 irreducible k-points): 3 s on 4 vCPUs (AMD EPYC).", "Together these used 14 vCPU-minutes."]}}